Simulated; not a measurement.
{"formula": "CaTl3", "space_group": "Pm-3m", "property": "Bader charges", "method": {"name": "r²SCAN, with Bader's analysis of the density", "program": "our DFT code", "known_error": "In our tests on over 100 crystals, our DFT code's and VASP's mean charges of an element differed by 0.01 e in the median, and by about 0.3 e at most, in perchlorates, where our DFT code's match a calculation with all the electrons."}, "notes": ["A Bader charge is not an oxidation state: in a salt it's usually smaller, and in an alloy it also counts how the atoms share the space.", "Our own script averages the atoms' charges, and gives any maximum of the density on a bond between two like atoms of a non-metal or metalloid to those atoms.", "Electrons between the atoms, as in an electride, count as an atom's unless the density has a maximum there.", "The values leave out spin–orbit coupling."], "caution": "The crystal's structure or ground state is in some doubt; see the notes after the results.", "values": {"mean_charges_e": {"Ca": 1.36, "Tl": -0.45}, "mean_basin_volumes_Å3": {"Ca": 15.4, "Tl": 32.3}}, "structure": {"cell": {"a": 4.825}, "sites": [["Ca", "1a", 0, 0, 0], ["Tl", "3c", 0, 0.5, 0.5]], "relaxed_in": "r²SCAN", "starting_structure": "a measured one from the Crystallography Open Database"}, "ground_state": {"method": "r²SCAN", "program": "our DFT code", "energy_above_hull_meV_per_atom": 0, "magnetic_order": "none"}, "notes_on_the_results": {"notes": ["The remaining notes are on the crystal's structure and ground state.", "Learned potentials relaxed some other structures of this formula and put them higher, and DFT didn't calculate them, so one may still be lower.", "Spin–orbit coupling takes the ground state's density of states at the Fermi level from 0.48 to 0.31 per eV per atom."]}, "run_times": {"this_property": ["Our DFT code, r²SCAN single point with Bader charges (4 atoms, 2,048 k-points): 8 s on 4 vCPUs (AMD EPYC)."]}}